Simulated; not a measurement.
{"material": "amorphous SiO₂/largely crystalline HfO₂ with an oxide layer of 75% La and 25% Rb", "family": "dipole layers between amorphous silica and largely crystalline hafnia", "design": {"dopant": "Rb", "codopant": "La", "share": 75}, "added_cations_1e14_per_cm2": {"La": 5.44, "Rb": 1.81}, "method": "Learned potentials made this structure. NEP89 quenched the two films, and PET-MAD relaxed them, and then, with every mass set to 25 u, melted the middle of the stack at 5000 K, held it at 3200 K for 4.5 ps, cooled it to 1400 K in 9 ps and then to 100 K, and relaxed it. r²SCAN at 500 eV (PAW, Γ point, dipole correction) then relaxed it for up to 12 steps, towards 0.12 eV/Å. Atoms tagged 0 stayed where the potentials put them, and those tagged 2 moved as one body. The undoped stacks' and crystalline oxides' values were calculated beforehand in the DFT code, with the same PAW files. A threshold shift is the vacuum step of a blank, which is the same stack with a layer of HfO₂, less this stack's.", "check_against_measurements": "This method missed its check: for six elements, differences between mean shifts were 0.32 V off, where 0.25 was allowed and predicting no change gives 0.44. That supports a large change's direction, and not its size. The other quantities are unchecked. No measured shift was compared for Rb.", "limits": "There is no silicon channel, gate metal or fixed charge, and the layer was put at the interface by hand. The potentials have no explicit long-range electrostatics. PET-MAD's energies favour large dipoles more than r²SCAN's do, so it probably exaggerates differences between layers. The slab's free faces can set its gap. The melt's height is fixed by an assumed volume for each oxide, which the added thickness mostly repeats.", "note": "This is one small glass. Its step scatters from glass to glass by 0.6 to 1.2 V, depending on the layer, so only the mean of many is a prediction. A state's shares are as the DFT code divides it among the atoms, and another division would give other shares.", "zero_of_the_shifts": "The blank only adds HfO₂ to HfO₂, which should shift nothing, yet its vacuum step lies 0.26 ± 0.05 V from that of the stack with no layer, for an unknown cause. So the zero of these shifts is unsure by about that much, and those from the blank were mostly more negative than the measured ones.", "threshold_shift_of_all_cells_V": {"mean": -1.153, "standard_error": 0.085, "cells": 126, "mean_from_the_stack_with_no_layer": -0.885}, "r2SCAN": {"vacuum_step_hafnia_less_silica_eV": -0.664, "slab_gap_eV": 4.331, "highest_filled_state_shares": {"O": 0.94, "Si": 0.0, "Hf": 0.04, "La": 0.02, "Rb": 0.0}, "lowest_empty_state_shares": {"O": 0.41, "Si": 0.0, "Hf": 0.58, "La": 0.01, "Rb": 0.0}, "threshold_shift_V": -1.127, "largest_force_left_eV_per_angstrom": 0.055, "dopants": {"La": {"effective_coordination_number": 5.12, "oxygen_bond_angstrom": 2.415, "share_of_its_oxygens_on_Si": 0.46, "share_of_its_oxygens_on_Hf": 0.69}, "Rb": {"effective_coordination_number": 6.95, "oxygen_bond_angstrom": 2.96, "share_of_its_oxygens_on_Si": 0.93, "share_of_its_oxygens_on_Hf": 0.21}}, "Si_O_Si_bridges": 41, "oxygens_on_one_Si": 14, "O_O_bonds": 0}, "structure_from_the_learned_potentials": {"cell_angstrom": [10.5, 10.5, 29.0], "elements": "O O Si O Si O Si O O O O Si O Si O O Si O O O O O O Si O O O O Si O O O Si Si Si O O Si O O Si O Si O O Si Si O O Si O Si Si O Si Si O O O O O O O O O O O Si O O Si Si Hf O O Hf O Hf Hf O O O O O O Hf O Hf O O O O O Hf Hf O Hf Hf O O Hf Hf O O Hf Hf Hf O O Hf O Hf O O O O O O Hf Hf O O O Hf O Hf O O O O O O O O O O O O Hf O O O Hf Hf O La O La Rb O O La Rb O O La La O O La O O", "tags": "111000110001001010101111110011110111101001001100010100001011100110110101222222112212222211212222122111211211212111222212121211211121111121121121111111111111111111", "positions_angstrom": [[6.026, 2.706, 10.087], [3.959, 7.056, 8.459], [8.509, 6.183, 13.562], [10.055, 2.446, 8.807], [4.059, 4.326, 5.857], [10.076, 6.903, 7.648], [2.237, 6.447, 10.738], [8.705, 9.427, 11.907], [9.13, 8.247, 5.77], [6.52, 6.773, 7.611], [8.006, 0.011, 5.702], [4.093, 8.172, 9.614], [5.602, 4.932, 5.791], [1.937, 6.441, 5.549], [1.327, 7.308, 9.589], [5.473, 0.71, 6.439], [4.626, 3.164, 13.906], [7.048, 4.171, 7.843], [7.703, 7.071, 12.392], [9.766, 10.467, 7.555], [8.574, 0.483, 9.956], [5.671, 8.289, 9.828], [1.444, 0.822, 9.61], [2.987, 0.64, 9.192], [5.205, 5.028, 9.394], [1.587, 5.965, 12.086], [3.003, 5.303, 5.011], [2.064, 6.485, 7.174], [8.885, 0.495, 11.535], [4.335, 3.088, 12.275], [2.701, 5.207, 9.789], [4.317, 4.665, 14.37], [3.913, 1.186, 6.283], [8.57, 7.926, 11.264], [6.547, 4.111, 9.426], [3.423, 9.584, 9.257], [5.639, 0.887, 12.027], [9.46, 9.825, 6.065], [7.726, 4.675, 10.308], [7.665, 1.368, 7.896], [1.809, 9.397, 5.806], [8.045, 7.815, 9.698], [6.841, 5.403, 6.788], [6.835, 9.361, 7.815], [9.976, 7.244, 11.266], [0.531, 2.019, 10.237], [6.793, 7.977, 8.67], [0.389, 10.054, 5.281], [3.007, 0.001, 5.574], [6.607, 1.155, 13.337], [3.948, 2.685, 5.564], [3.835, 5.42, 8.657], [1.074, 7.456, 8.009], [0.328, 6.162, 5.244], [9.141, 1.09, 8.571], [9.542, 6.713, 6.122], [10.366, 1.158, 11.508], [3.537, 4.511, 7.337], [3.782, 1.448, 10.306], [6.441, 10.466, 14.368], [0.96, 3.384, 10.855], [3.166, 1.264, 7.729], [1.465, 8.93, 7.369], [0.182, 9.748, 15.121], [3.43, 7.572, 10.995], [2.218, 7.992, 5.044], [8.957, 1.086, 16.181], [4.972, 2.093, 11.158], [8.254, 5.712, 6.008], [0.97, 0.606, 17.156], [6.946, 0.243, 6.945], [10.486, 0.735, 15.812], [9.941, 8.976, 23.552], [2.938, 2.479, 21.983], [8.187, 4.883, 23.979], [8.19, 1.068, 22.464], [9.936, 2.481, 21.98], [4.688, 1.068, 22.467], [6.317, 5.357, 19.434], [6.536, 10.427, 19.01], [2.938, 7.726, 21.967], [1.189, 10.12, 23.984], [8.659, 8.865, 19.749], [8.192, 10.125, 23.985], [9.94, 5.199, 22.164], [6.44, 8.977, 23.556], [6.438, 10.453, 22.174], [1.191, 6.314, 22.447], [9.83, 2.484, 18.416], [6.465, 2.102, 17.64], [4.686, 10.124, 23.989], [1.485, 1.136, 20.308], [9.944, 7.727, 21.964], [2.94, 3.732, 23.565], [6.439, 3.735, 23.56], [8.187, 2.439, 23.936], [2.492, 1.94, 16.406], [9.938, 3.733, 23.562], [9.941, 10.453, 22.168], [1.274, 4.014, 19.814], [3.188, 0.126, 19.103], [6.999, 6.944, 16.48], [4.691, 2.437, 23.94], [7.998, 6.332, 20.4], [6.548, 8.7, 19.937], [1.19, 1.068, 22.462], [3.034, 3.14, 20.034], [1.133, 6.697, 20.398], [1.189, 7.678, 23.922], [9.758, 7.162, 19.737], [1.19, 4.877, 23.98], [0.895, 5.37, 17.597], [2.948, 2.169, 18.374], [4.752, 6.436, 20.348], [6.439, 5.2, 22.159], [8.192, 7.684, 23.918], [6.435, 2.479, 21.98], [2.941, 5.197, 22.166], [2.952, 7.518, 19.794], [8.19, 6.317, 22.445], [7.642, 3.773, 19.583], [4.691, 4.881, 23.981], [9.744, 5.239, 18.877], [2.939, 8.975, 23.555], [3.758, 2.154, 14.854], [9.741, 3.515, 20.0], [1.185, 2.434, 23.937], [2.173, 3.99, 16.569], [5.328, 7.697, 15.942], [4.956, 3.818, 19.692], [6.441, 7.73, 21.966], [3.776, 0.213, 17.152], [4.522, 1.28, 20.331], [8.287, 1.372, 20.391], [2.752, 6.226, 18.259], [0.834, 1.932, 15.067], [4.693, 7.684, 23.918], [6.196, 2.6, 14.032], [6.438, 1.99, 19.638], [2.939, 10.452, 22.171], [1.851, 9.134, 19.234], [6.556, 7.383, 18.506], [4.69, 6.316, 22.445], [10.317, 7.938, 15.86], [0.022, 7.378, 17.837], [8.272, 3.328, 16.815], [6.364, 5.149, 17.382], [0.837, 4.766, 14.213], [1.136, 9.135, 12.498], [10.049, 4.767, 16.176], [9.265, 4.866, 12.974], [6.071, 10.496, 16.639], [5.306, 8.155, 13.145], [4.417, 9.03, 19.698], [7.472, 5.919, 14.775], [10.105, 0.211, 19.144], [9.879, 5.063, 10.611], [8.072, 1.333, 12.635], [9.797, 7.018, 14.171], [3.953, 5.743, 16.323], [8.407, 8.314, 16.358], [1.488, 6.548, 15.781]]}, "structure_after_r2SCAN": {"cell_angstrom": [10.5, 10.5, 29.0], "elements": "O O Si O Si O Si O O O O Si O Si O O Si O O O O O O Si O O O O Si O O O Si Si Si O O Si O O Si O Si O O Si Si O O Si O Si Si O Si Si O O O O O O O O O O O Si O O Si Si Hf O O Hf O Hf Hf O O O O O O Hf O Hf O O O O O Hf Hf O Hf Hf O O Hf Hf O O Hf Hf Hf O O Hf O Hf O O O O O O Hf Hf O O O Hf O Hf O O O O O O O O O O O O Hf O O O Hf Hf O La O La Rb O O La Rb O O La La O O La O O", "tags": "111000110001001010101111110011110111101001001100010100001011100110110101222222112212222211212222122111211211212111222212121211211121111121121121111111111111111111", "positions_angstrom": [[6.005, 2.705, 9.956], [3.969, 7.075, 8.423], [8.593, 6.336, 13.536], [10.055, 2.446, 8.807], [4.059, 4.326, 5.857], [10.076, 6.903, 7.648], [2.262, 6.466, 10.707], [8.651, 9.485, 11.918], [9.13, 8.247, 5.77], [6.52, 6.773, 7.611], [8.006, 0.011, 5.702], [4.098, 8.181, 9.584], [5.602, 4.932, 5.791], [1.937, 6.441, 5.549], [1.355, 7.328, 9.574], [5.473, 0.71, 6.439], [4.761, 3.49, 13.741], [7.048, 4.171, 7.843], [7.72, 7.111, 12.339], [9.766, 10.467, 7.555], [8.589, 0.475, 9.946], [5.672, 8.297, 9.821], [1.463, 0.844, 9.58], [3.006, 0.658, 9.199], [5.223, 5.074, 9.378], [1.589, 6.0, 12.039], [3.003, 5.303, 5.011], [2.064, 6.485, 7.174], [8.921, 0.532, 11.516], [4.425, 3.312, 12.128], [2.714, 5.223, 9.765], [4.442, 4.988, 14.177], [3.913, 1.186, 6.283], [8.59, 7.985, 11.236], [6.55, 4.137, 9.412], [3.449, 9.604, 9.246], [5.693, 1.074, 12.039], [9.46, 9.825, 6.065], [7.718, 4.673, 10.318], [7.665, 1.368, 7.896], [1.809, 9.397, 5.806], [8.056, 7.847, 9.678], [6.841, 5.403, 6.788], [6.835, 9.361, 7.815], [10.009, 7.334, 11.205], [0.549, 2.035, 10.21], [6.793, 7.977, 8.67], [0.389, 10.054, 5.281], [3.007, 0.001, 5.574], [6.722, 1.452, 13.276], [3.948, 2.685, 5.564], [3.848, 5.439, 8.642], [1.074, 7.456, 8.009], [0.328, 6.162, 5.244], [9.141, 1.09, 8.571], [9.542, 6.713, 6.122], [10.424, 1.129, 11.467], [3.537, 4.511, 7.337], [3.79, 1.45, 10.338], [6.575, 10.811, 14.351], [0.964, 3.412, 10.814], [3.166, 1.264, 7.729], [1.465, 8.93, 7.369], [0.28, 10.138, 14.913], [3.451, 7.586, 10.968], [2.218, 7.992, 5.044], [9.075, 1.654, 15.674], [4.985, 2.194, 11.099], [8.254, 5.712, 6.008], [0.969, 1.144, 16.895], [6.946, 0.243, 6.945], [10.594, 1.188, 15.474], [9.962, 9.617, 23.311], [2.958, 3.12, 21.742], [8.207, 5.524, 23.738], [8.21, 1.71, 22.222], [9.956, 3.122, 21.739], [4.709, 1.71, 22.226], [6.274, 5.909, 19.193], [6.597, 10.969, 18.878], [2.958, 8.368, 21.726], [1.21, 10.762, 23.743], [8.741, 9.424, 19.389], [8.213, 10.766, 23.743], [9.96, 5.841, 21.923], [6.46, 9.619, 23.315], [6.458, 11.095, 21.933], [1.211, 6.956, 22.206], [9.696, 3.008, 18.098], [6.497, 2.576, 17.394], [4.706, 10.766, 23.748], [1.531, 1.786, 20.064], [9.965, 8.368, 21.723], [2.96, 4.373, 23.324], [6.459, 4.377, 23.319], [8.208, 3.08, 23.695], [2.604, 2.347, 16.183], [9.958, 4.374, 23.321], [9.961, 11.095, 21.927], [1.303, 4.53, 19.271], [3.225, 0.633, 18.926], [7.033, 7.375, 16.262], [4.711, 3.078, 23.699], [7.928, 7.046, 20.132], [6.635, 9.179, 19.708], [1.21, 1.709, 22.221], [3.028, 3.658, 19.741], [1.176, 7.22, 20.155], [1.21, 8.32, 23.681], [9.804, 7.696, 19.47], [1.21, 5.518, 23.739], [0.959, 5.744, 17.522], [3.079, 2.624, 18.118], [4.785, 7.051, 20.118], [6.46, 5.842, 21.918], [8.212, 8.326, 23.677], [6.455, 3.121, 21.738], [2.962, 5.838, 21.925], [2.975, 8.057, 19.538], [8.21, 6.959, 22.204], [7.588, 4.367, 19.431], [4.711, 5.522, 23.739], [9.702, 5.786, 18.734], [2.959, 9.617, 23.313], [3.946, 2.45, 14.69], [9.598, 3.996, 19.702], [1.205, 3.075, 23.696], [2.264, 4.396, 16.315], [5.429, 8.154, 15.569], [4.931, 4.371, 19.449], [6.462, 8.371, 21.725], [3.749, 0.591, 16.95], [4.549, 1.845, 20.107], [8.348, 2.024, 20.147], [2.838, 6.726, 18.034], [1.04, 2.317, 14.72], [4.713, 8.325, 23.677], [6.354, 2.956, 13.859], [6.446, 2.541, 19.378], [2.96, 11.093, 21.93], [1.836, 9.701, 19.069], [6.51, 8.003, 18.172], [4.71, 6.957, 22.204], [10.426, 8.299, 15.639], [0.18, 7.794, 17.612], [8.201, 3.776, 16.284], [6.326, 5.662, 17.189], [0.979, 4.93, 14.169], [1.238, 9.193, 12.364], [10.151, 5.148, 16.088], [9.32, 4.981, 13.008], [6.011, 10.835, 16.545], [5.482, 8.692, 12.848], [4.451, 9.564, 19.423], [7.606, 6.044, 14.787], [10.151, 0.77, 18.898], [9.865, 5.092, 10.659], [8.158, 1.52, 12.518], [9.823, 7.293, 14.026], [3.89, 6.326, 15.976], [8.528, 8.636, 16.159], [1.613, 6.964, 15.495]]}, "run_times": ["melt and quench of 2 cells with the learned potential PET-MAD, 64 runs (162 atoms): 1,971 to 5,144 s each on 4 vCPUs (AMD EPYC, Intel Xeon).", "r²SCAN relaxation, 126 runs (162 atoms): 99 to 1,410 s each on 16 vCPUs (AMD EPYC, Intel Xeon).", "HSE06 single point, 4 runs (162 atoms): 381 to 1,614 s each on 16 vCPUs (AMD EPYC, Intel Xeon)."]}